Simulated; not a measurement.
{"formula": "C6H8BKN4", "space_group": "Cmc2_1", "property": "one free layer's structure and bands, and the energy to peel it off the crystal", "method": {"name": "r²SCAN+rVV10, with HSE06 for the gap that is marked so", "program": "dft", "known_error": "In our tests its exfoliation energies lay within the wide scatter of measurements for three crystals and 35% under the one measurement for a fourth, the gaps of 11 monolayers were on average a fifth narrower than tunnelling spectra give on a substrate (which itself narrows them), and the ionisation energies of three dichalcogenides were within 0.15 eV of the usual values on a substrate, so that with the narrow gaps their affinities came out 0.4 to 0.6 eV too large, while wide-gap BN's ionisation energy was 1.5 eV too small. Those tests were all without HSE06."}, "notes": ["X lies along the layer's a, and Y along its b.", "The layer's values leave out spin–orbit coupling.", "The shortest contact between the crystal's layers is H–H.", "The layer was relaxed with about 14 Å of vacuum between its images, keeping its symmetry, and wasn't tested for distortions or unstable vibrations. Its cell is converged to about 0.3% by its stress, with any steps made between relaxations in fixed cells.", "The space group and the ground state are the bulk crystal's, as are the sizes of the errors in the later notes, though their warnings about the method hold for the layer too.", "The remaining notes are on the crystal's structure and ground state.", "The gap in r²SCAN+rVV10 is typically 20 to 30% too narrow, by our tests."], "caution": "Some of these results are doubtful; see the notes after them.", "structure": {"free_layer": {"layer_group_in_its_standard_setting": "pb2_1m", "cell": {"a": 5.686, "b": 8.648, "gamma": 90.0}, "columns": ["element", "x", "y", "height_Å"], "atoms": [["K", 0.0424, 0.009, 0.0], ["K", 0.9576, 0.509, 0.0], ["B", 0.4921, 0.2387, 0.0], ["B", 0.5079, 0.7387, 0.0], ["C", 0.2679, 0.9129, -3.139], ["C", 0.7321, 0.4129, -3.139], ["C", 0.1024, 0.8015, -2.752], ["C", 0.8976, 0.3015, -2.752], ["C", 0.4419, 0.903, -2.174], ["C", 0.5581, 0.403, -2.174], ["C", 0.4419, 0.903, 2.174], ["C", 0.5581, 0.403, 2.174], ["C", 0.1024, 0.8015, 2.752], ["C", 0.8976, 0.3015, 2.752], ["C", 0.2679, 0.9129, 3.139], ["C", 0.7321, 0.4129, 3.139], ["N", 0.1696, 0.7289, -1.636], ["N", 0.8304, 0.2289, -1.636], ["N", 0.379, 0.793, -1.283], ["N", 0.621, 0.293, -1.283], ["N", 0.379, 0.793, 1.283], ["N", 0.621, 0.293, 1.283], ["N", 0.1696, 0.7289, 1.636], ["N", 0.8304, 0.2289, 1.636], ["H", 0.2639, 0.9881, -3.997], ["H", 0.7361, 0.4881, -3.997], ["H", 0.0613, 0.2697, -3.226], ["H", 0.9387, 0.7697, -3.226], ["H", 0.3973, 0.4679, -2.058], ["H", 0.6027, 0.9679, -2.058], ["H", 0.2962, 0.2936, 0.0], ["H", 0.4908, 0.0989, 0.0], ["H", 0.5092, 0.5989, 0.0], ["H", 0.7038, 0.7936, 0.0], ["H", 0.3973, 0.4679, 2.058], ["H", 0.6027, 0.9679, 2.058], ["H", 0.0613, 0.2697, 3.226], ["H", 0.9387, 0.7697, 3.226], ["H", 0.2639, 0.9881, 3.997], ["H", 0.7361, 0.4881, 3.997]], "relaxed_in": "r²SCAN+rVV10"}, "bulk_crystal": {"cell": {"a": 16.844, "b": 5.745, "c": 8.62}, "sites": [["K", "4a", 0, 0.0418, -0.0046], ["B", "4a", 0, 0.4872, 0.2285], ["C", "8b", 0.1271, 0.434, 0.8969], ["C", "8b", 0.161, 0.1023, 0.7881], ["C", "8b", 0.1828, 0.2571, 0.9065], ["N", "8b", 0.0759, 0.3821, 0.7812], ["N", "8b", 0.0966, 0.1778, 0.7126], ["H", "4a", 0, 0.2953, 0.2868], ["H", "4a", 0, 0.4811, 0.0885], ["H", "8b", 0.12, 0.4101, 0.4655], ["H", "8b", 0.189, 0.059, 0.2539], ["H", "8b", 0.2322, 0.2453, 0.9856]], "relaxed_in": "r²SCAN+rVV10", "starting_structure": "a measured one from the Crystallography Open Database"}}, "values": {"exfoliation_energy_meV_per_Å2": 11.3, "exfoliation_energy_meV_per_atom": 14, "layer_band_gap_eV": 5.07, "layer_gap_is_direct": null, "layer_least_direct_gap_eV": 5.09, "layer_least_direct_gap_at": "Γ", "layer_band_gap_hse06_eV": 5.92, "layer_ionisation_energy_eV": 6.02, "layer_electron_affinity_eV": 0.95, "layer_magnetic_order": "none", "layer_thickness_between_outermost_nuclei_Å": 7.99, "layer_strain_when_freed_percent": {"least": -1.0, "greatest": 0.3}, "layer_spacing_in_the_crystal_Å": 8.42, "shortest_contact_between_layers_Å": 2.65}, "ground_state": {"method": "r²SCAN+rVV10", "program": "dft", "energy_above_hull_meV_per_atom": 253, "magnetic_order": "none"}, "notes_on_the_results": {"notes": ["The layer's gap comes out indirect, with its valence top at X and its conduction bottom at Γ, but by under 0.1 eV, too little for the method to settle.", "In HSE06, by the DFT code, at the same positions and without spin–orbit coupling, the layer's gap is 5.92 eV, direct or nearly so. The crystal's gap in HSE06 is 5.76 eV.", "The lowest empty level lies so near the vacuum's that it may be a diffuse state, which spreads out from the layer's faces. Its depth, and so the gap and the affinity, can depend much on the functional."]}, "run_times": {"this_property": ["r²SCAN+rVV10 single point, 8 runs (40 atoms): from 8 s (48 k-points) to 15 s (12 k-points, cell with vacuum) on 16 vCPUs (AMD EPYC), summing to 93 s.", "r²SCAN+rVV10 relaxation in a fixed cell, 5 runs (40 atoms): from 20 s (12 k-points, cell with vacuum, 6 steps) to 36 s (12 k-points, cell with vacuum, 9 steps) on 16 vCPUs (AMD EPYC), summing to 2.2 min.", "r²SCAN+rVV10 single point with band energies, 2 runs (40 atoms, 12 k-points, cell with vacuum): 22 s (bands at 16 k-points) and 33 s (bands at 34 k-points) on 16 vCPUs (AMD EPYC).", "HSE06 single point with band energies (40 atoms, 6 k-points, bands at 2 k-points, cell with vacuum): 25 s on 32 vCPUs (AMD EPYC).", "HSE06 single point with band energies (40 atoms, 36 k-points, bands at 1 k-point): 48 s on 16 vCPUs (AMD EPYC).", "Together these used 1.7 vCPU-hours."]}}